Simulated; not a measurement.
{"formula": "Zr4Zn", "space_group": "I4/m", "property": "Bader charges", "method": {"name": "r²SCAN, with Bader's analysis of the density", "program": "our DFT code", "known_error": "In our tests on over 100 crystals, our DFT code's and VASP's mean charges of an element differed by 0.01 e in the median, and by about 0.3 e at most, in perchlorates, where our DFT code's match a calculation with all the electrons."}, "notes": ["A Bader charge is not an oxidation state: in a salt it's usually smaller, and in an alloy it also counts how the atoms share the space.", "Our own script averages the atoms' charges, and gives any maximum of the density on a bond between two like atoms of a non-metal or metalloid to those atoms.", "Electrons between the atoms, as in an electride, count as an atom's unless the density has a maximum there."], "caution": "The crystal's structure or ground state is in some doubt; see the notes after the results.", "structure": {"cell": {"a": 6.994, "c": 4.358}, "sites": [["Zr", "8h", 0.1909, 0.3816, 0], ["Zn", "2a", 0, 0, 0]], "relaxed_in": "r²SCAN", "starting_structure": "a calculated one from the Alexandria database"}, "values": {"mean_charges_e": {"Zr": 0.3, "Zn": -1.17}, "mean_basin_volumes_Å3": {"Zr": 20.9, "Zn": 22.8}, "electrons_outside_the_atoms_per_formula_unit": 0.02}, "ground_state": {"method": "r²SCAN", "program": "our DFT code", "energy_above_hull_meV_per_atom": 78, "magnetic_order": "ferromagnetic", "kind_of_order_is_decided_in_this_method": false}, "notes_on_the_results": {"notes": ["The density has maxima away from the nuclei, whose 0.02 electrons per formula unit belong to no atom.", "The remaining notes are on the crystal's structure and ground state.", "Started from a learned potential's guess instead, DFT relaxes the crystal into another form, with space group I4/m and 21.51 Å³ per atom, which is 4 meV per atom lower.", "The magnetic order is undecided, since the lowest states are too close to rank with confidence. DFT often gives a metal weak moments that the real one lacks, so this one's may not be real."]}, "run_times": {"this_property": ["Our DFT code, r²SCAN single point with Bader charges (5 atoms, 864 k-points, spin-polarised): 64 s on 4 vCPUs (AMD EPYC)."]}}